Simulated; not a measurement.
{"property": "core-level binding energies and their shifts (XPS)", "surface": "hydroxylated monoclinic HfO₂(-111), with 2.3 terminal OH, 2.3 bridging OH and 2.3 H₂O per nm²", "species": "EtOH (ethanol), adsorbed whole. Its O is bonded to 1 Hf of the surface.", "structure_from": "r²SCAN+rVV10 in our DFT code relaxed it, after a search with a learned potential. It's the lowest structure found in which the adsorbate stays whole, and its reactions, which may lead lower, weren't searched for. In that functional it lies at -1.26 eV from the clean slab and the free adsorbate.", "series": ["Core levels after adsorption of water and the alcohols, ROH, on hydroxylated monoclinic HfO₂(-111), with 2.3 terminal OH, 2.3 bridging OH and 2.3 H₂O per nm², changing the group R", "Core levels after adsorption of ethyl compounds, EtX, on hydroxylated monoclinic HfO₂(-111), with 2.3 terminal OH, 2.3 bridging OH and 2.3 H₂O per nm², changing the head group X", "Core levels after adsorption of EtOH on monoclinic HfO₂(-111), changing how the surface is ended"], "slab": "The slab was cut from the bulk crystal, with 3 trilayers, of which the lowest is held. Water was partly split on it, at places that were sought with the learned potential PET-MAD and ranked in r²SCAN+rVV10. Its back has the same ending, which is held too. Here its cell has 30 H, 85 O, 36 Hf and 2 C in all, on 1.31 nm², which makes 0.76 of the added species per nm².", "definition": "A binding energy is the energy that takes one electron out of that atom's core shell, with the other electrons relaxed and the nuclei held, as in the main line of an X-ray photoelectron spectrum (XPS). It counts from the clean face's vacuum level, with the substrate's own lines held where they are on the clean face, as spectra are aligned in practice. A measured spectrum counts from the sample's Fermi level, and so lies several eV lower, so it's the distances between the lines here, the substrate's included, that compare with one. A shift is this line less the other, so that a positive one is a higher binding energy. Its initial-state part is the change in the depth of the shell's Kohn–Sham level without a hole, and its final-state part is the rest, which is negative where the hole is better screened. Satellites, multiplets and vibrations are left out.", "method": "Plane-wave PAW DFT in VASP 6.6.1, in r²SCAN, HSE06 and PBEsol, all on that one structure, with a cutoff of 450 eV, real-space projectors, Gaussian smearing of 0.05 eV, the Γ point, and the Coulomb kernel cut off across the vacuum. The PAW files are H, O, Hf_sv_GW and C. Each energy is the difference of two self-consistent total energies, with and without the hole (ΔSCF). The hole is spherical and has no spin, and the rest of the core is frozen. The runs have no spin. The electron leaves the slab. Our own classical correction turns the thin slab, with a hole in every cell, into a thick solid with one hole. It treats the hole as a charge in a layered dielectric (after Komsa and Pasquarello, Phys. Rev. Lett. 110, 095505, 2013), whose permittivity is the slab's own answer to a field in r²SCAN. With a hole the bands' fillings are held, with few or no empty bands, so VASP's warnings of too few bands and of their order are expected. The energy is minimised until a step gains under 3 meV, or for at most 16 steps (twice, if those still gain over 30), in PBEsol from the ground state's orbitals, and then in each other functional from the last one's. That aims at the state which grows out of the ground state, though where the hole pulls an empty level down, electrons can drift into it. Charges are Bader's, from critic2, and count the hole's own. They're only a rough guide to a shift, since a hole makes its atom's basin swell, and the border between two atoms of one element moves easily. So a species' gain of Bader electrons overstates what the hole draws from the slab, most of all where its atom is bonded to the surface. A bond here is a distance within about 0.4 Å of the sum of two covalent radii.", "scale": "The calculation gives only differences, so each functional is made to match one measured line of each element, which no shift depends on: O 1s at 539.9 eV in H2O gas (as given by Ozaki et al., 2016); C 1s at 290.84 eV in CH4 gas (as given by Wang and Chong, 2025); Hf 4f7/2 at 14.2 eV from the Fermi level in hafnium (as given by the X-Ray Data Booklet), with HSE06 made to match r²SCAN on HfCl4 gas instead. ", "known_errors": "Our lab check was on OH, water and small molecules on oxides, half of them on TiO₂. r²SCAN missed 14 measured shifts between two lines of one element in one sample by 0.30 eV on average, or 11% of their mean size (HSE06 by 0.31 eV and PBEsol by 0.29 eV), and by 1.1 at most, and had the right sign in 14 of the 14 of 0.2 eV or more. It missed 4 distances between lines of unlike elements by 0.34 eV on average, or 0.16% (HSE06 by 0.26 eV and PBEsol by 0.53 eV), and by 0.5 at most. That met our own marks. It had no case like this one, with such a species on this sort of substrate, so these values' errors may be larger. A transition metal's own line in a compound is less sure: r²SCAN missed 6 measured shifts of Ti, Cr, Fe and Co between gases by 0.45 eV on average, or 18% (HSE06 by 0.30 eV). The scale of Hf is set in a metallic crystal, and carries over to other materials less well. On such scales r²SCAN's binding energies of gases were off from measurements by -0.1 to +0.1 eV for Sn, -1.2 to -0.3 eV for Ti, -1.1 to -0.3 eV for Cr, +0.3 to +0.4 eV for Fe and +0.2 to +0.9 eV for Co (at most 0.3%), and no other element was tested. A distance between such a line and another element's has that error too, and shifts between like compounds should be surer. On the molecules by which we chose the PAW files, r²SCAN's shifts differed on average from those of all-electron PySCF, whose whole core relaxes, by 0.03 eV for O (2%; 8 molecules; 0.05 eV in the final-state part alone), 0.05 eV for C (1%; 10 molecules; 0.03 eV in the final-state part alone) and 0.04 eV for Hf (2%; 3 molecules; 0.25 eV in the final-state part alone). In tests on a few insulators and semiconductors, a line moved by 0.03 eV on average and 0.16 at most with the holes twice as far apart, at the same coverage (21 holes, in PBEsol); by 0.03 eV on average and 0.10 at most with a thicker slab (9 holes, in PBEsol); by 0.01 eV on average and 0.08 at most with a finer k-mesh (15 holes, in PBEsol); by 0.03 eV on average and 0.13 at most with a cutoff of 600 eV and exact projectors (9 holes, in r²SCAN). Between our thin slabs of one compound, the distance of the substrate's own lines from each other varies by up to about 0.4 eV (0.7 in SrTiO₃). No shift of a surface species from a free molecule was checked against measurements, and such a one also has the error of the face's vacuum level. The lines are for this coverage, and include the field of the species in the other cells. In three PBEsol tests outside metals, a quarter of the coverage moved a line by 0.14 to 0.37 eV, or 14 to 27% of the species' change to the vacuum level. A line also depends on its structure: bonds 0.02 Å shorter moved one molecule's Hf 4f by 0.22 eV.", "substrate": {"about": "Its own lines are of a hole on one atom near the clean slab's middle, which is only 5 Å under its outermost atoms, moved by their initial-state shifts to the mean of that element's atoms there.", "binding_energy_eV": {"Hf 4f7/2": {"r²SCAN": 20.85, "HSE06": 20.83, "PBEsol": 20.5}, "O 1s": {"r²SCAN": 534.74, "HSE06": 534.72, "PBEsol": 534.89}}, "standard_deviation_of_those_atoms'_levels_in_r²SCAN_eV": {"Hf": 0.04, "O": 0.27}, "electronic_permittivity_in_the_slab's_middle_in_r²SCAN": 4.4, "change_of_the_vacuum_level_from_the_clean_face's_in_r²SCAN_eV": -0.49}, "lines": [{"line": "O 1s", "atom": "O1", "which_is": "O in EtOH, bonded to H and C, and to Hf of the surface", "atoms_like_it_with_itself": 1, "bond_lengths_ang": {"H": [0.98], "C": [1.44], "surface Hf": [2.3]}, "height_over_the_clean_face's_outermost_heavy_atom_ang": 0.3, "binding_energy_eV": {"r²SCAN": 538.39, "HSE06": 538.4, "PBEsol": 538.37}, "shifts": [{"from": "the substrate's own line", "eV": {"r²SCAN": 3.65, "HSE06": 3.68, "PBEsol": 3.48}, "initial-state_part_in_r²SCAN_eV": 2.25, "final-state_part_in_r²SCAN_eV": 1.4}, {"from": "free EtOH's O bonded to H and C", "eV": {"r²SCAN": -0.37, "HSE06": -0.36, "PBEsol": -0.46}, "initial-state_part_in_r²SCAN_eV": 1.57, "final-state_part_in_r²SCAN_eV": -1.94}], "in_r²SCAN": {"bader_charge_without_and_with_the_hole_e": [-1.27, -0.79], "species'_gain_of_bader_electrons_with_the_hole": 0.17, "correction_for_the_hole's_images_already_included_eV": 2.71}}, {"line": "C 1s", "atom": "C2", "which_is": "C in EtOH, bonded to 2 H, O and C", "atoms_like_it_with_itself": 1, "bond_lengths_ang": {"H": [1.09, 1.09], "O": [1.44], "C": [1.51]}, "height_over_the_clean_face's_outermost_heavy_atom_ang": 1.5, "binding_energy_eV": {"r²SCAN": 291.96, "HSE06": 292.04, "PBEsol": 291.88}, "shifts": [{"from": "free EtOH's C bonded to 2 H, O and C", "eV": {"r²SCAN": -0.38, "HSE06": -0.34, "PBEsol": -0.48}, "initial-state_part_in_r²SCAN_eV": 0.93, "final-state_part_in_r²SCAN_eV": -1.31}], "in_r²SCAN": {"bader_charge_without_and_with_the_hole_e": [0.46, -0.62], "species'_gain_of_bader_electrons_with_the_hole": 0.13, "correction_for_the_hole's_images_already_included_eV": 2.89}}, {"line": "C 1s", "atom": "C3", "which_is": "C in EtOH, bonded to 3 H and C", "atoms_like_it_with_itself": 1, "bond_lengths_ang": {"H": [1.09, 1.09, 1.09], "C": [1.51]}, "height_over_the_clean_face's_outermost_heavy_atom_ang": 2.7, "binding_energy_eV": {"r²SCAN": 290.64, "HSE06": 290.68, "PBEsol": 290.6}, "shifts": [{"from": "free EtOH's C bonded to 3 H and C", "eV": {"r²SCAN": -0.09, "HSE06": -0.07, "PBEsol": -0.17}, "initial-state_part_in_r²SCAN_eV": 0.9, "final-state_part_in_r²SCAN_eV": -0.99}], "in_r²SCAN": {"bader_charge_without_and_with_the_hole_e": [0.02, -1.13], "species'_gain_of_bader_electrons_with_the_hole": 0.09, "correction_for_the_hole's_images_already_included_eV": 3.09}}, {"line": "Hf 4f7/2", "atom": "Hf4", "which_is": "surface Hf bonded to 6 O, and to O of the species", "atoms_like_it_with_itself": 1, "bond_lengths_ang": {"O": [2.03, 2.05, 2.12, 2.16, 2.2, 2.26], "species O": [2.3]}, "height_over_the_clean_face's_outermost_heavy_atom_ang": -2.0, "binding_energy_eV": {"r²SCAN": 21.11, "HSE06": 21.11, "PBEsol": 20.74}, "shifts": [{"from": "the substrate's own line", "eV": {"r²SCAN": 0.26, "HSE06": 0.29, "PBEsol": 0.24}, "initial-state_part_in_r²SCAN_eV": 0.14, "final-state_part_in_r²SCAN_eV": 0.12}], "in_r²SCAN": {"bader_charge_without_and_with_the_hole_e": [2.67, 2.82], "correction_for_the_hole's_images_already_included_eV": 2.39}}], "agreement_of_the_functionals": {"shifts_whose_sign_they_agree_on": 4, "shifts_whose_sign_they_disagree_on": 0, "other_shifts_within_0.1_eV_of_zero_in_one_or_more": 1, "their_mean_span": "0.12 eV, or 12% of the shifts' mean size"}, "clean_face's_top_atoms'_binding_energies_in_r²SCAN_eV": ["O bonded to 2 H and Hf, 0.0 Å deep: 537.98", "Hf bonded to 6 O, 2.1 Å deep: 21.13", "O bonded to H and Hf, 0.3 Å deep: 535.97", "O bonded to H and 2 Hf, 1.0 Å deep: 536.33", "Hf bonded to 7 O, 2.6 Å deep: 21.05", "O bonded to 3 Hf, 1.7 Å deep: 534.41", "O bonded to 4 Hf, 3.0 Å deep: 535.10", "O bonded to 3 Hf, 2.3 Å deep: 534.28"], "structure": {"about": "In Å, with z along the outward normal. The atoms with lines are numbered, and the rest of the species and the slab's nearest atoms follow.", "cell_ang": [[11.87, 0.0, 0.0], [-4.945, 11.033, 0.0], [0.0, 0.0, 25.0]], "atoms": ["O1 0.00 0.00 0.00", "C2 0.75 -0.18 1.22", "C3 -0.07 0.27 2.41", "Hf4 0.45 -0.32 -2.23", "H -1.01 -0.30 2.46", "H -0.31 1.33 2.34", "H 0.49 0.11 3.33", "H 1.68 0.39 1.14", "H 0.99 -1.24 1.26", "H -0.32 0.92 -0.11", "O -0.69 1.58 -1.79", "O 1.48 -1.19 -3.75", "O 1.72 1.27 -2.48", "O -1.29 -0.26 -3.44", "O -0.49 -2.24 -1.98", "O 2.19 -1.23 -1.24", "H 2.70 -0.55 -0.77", "H 2.11 2.50 -0.24", "H 1.04 -3.35 -0.23", "O 1.26 3.05 -0.24", "O 3.39 1.59 -0.55", "H -2.01 -1.90 -0.05", "H 4.20 1.62 -0.03", "Hf 0.59 3.11 -2.46", "Hf 3.21 -2.13 -2.91", "Hf -2.53 -1.85 -2.62", "O 0.65 -4.24 -0.26", "O -2.82 -1.97 -0.56", "Hf -2.41 1.57 -2.91", "H 1.56 3.96 -0.10"]}, "run_times": ["the ground state of a slab in VASP, in PBEsol and then r²SCAN and then HSE06, with its answer to a field (153 atoms): 4,267 s on 16 vCPUs (AMD EPYC).", "a core hole of a slab in VASP, in PBEsol and then r²SCAN and then HSE06, 4 runs (153 atoms): 1,812 to 3,483 s each on 16 vCPUs (AMD EPYC, Intel Xeon)."]}